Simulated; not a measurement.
{"formula": "MnBPO4(OH)2", "space_group": "P3_121", "property": "band gap", "method": {"name": "HSE06, without phonons or spin–orbit coupling", "program": "dft"}, "notes": ["The least direct gap is taken within one spin.", "Excitations within a partly filled d shell can absorb light far below this gap.", "The remaining notes are on the crystal's structure and ground state.", "r²SCAN+U can choose the wrong magnetic order, or give one to a crystal that really has none."], "caution": "The crystal's structure or ground state is in some doubt; see the notes after the results.", "structure": {"cell": {"a": 7.559, "c": 12.937}, "sites": [["Mn", "3a", 0.1229, 0, "1/3"], ["Mn", "3b", 0.2558, 0, "5/6"], ["H", "6c", 0.0241, 0.6262, 0.267], ["H", "6c", 0.2851, 0.5995, 0.0709], ["B", "6c", 0.2404, 0.5483, 0.5379], ["P", "6c", 0.0881, 0.3334, 0.9014], ["O", "6c", 0.0137, 0.2248, 0.3343], ["O", "6c", 0.0453, 0.4571, 0.4827], ["O", "6c", 0.0773, 0.8658, 0.4899], ["O", "6c", 0.1544, 0.7508, 0.275], ["O", "6c", 0.2087, 0.5852, 0.1341], ["O", "6c", 0.2453, 0.7145, 0.6025]], "relaxed_in": "r²SCAN+U (U = 1.7 eV on Mn)", "starting_structure": "a calculated one from the Materials Cloud three-dimensional crystals database, as copied in the data set Massive Atomic Diversity"}, "values": {"band_gap_eV": 5.86, "gap_type": "between opposite spins", "valence_top_at": "H", "conduction_bottom_at": "Γ", "least_direct_gap_eV": 6.02, "least_direct_gap_at": "Γ", "sizes_of_the_largest_moments_within_atomic_spheres_μB": {"Mn": 4.33}}, "ground_state": {"method": "r²SCAN+U", "program": "dft", "energy_above_hull_meV_per_atom": 0, "band_gap_eV": 4.75, "magnetic_order": "ferrimagnetic", "kind_of_order_is_decided_in_this_method": false}, "notes_on_the_results": {"notes": ["The valence top is in the spin of the positive moments, and the conduction bottom in the other.", "The remaining notes are on the crystal's structure and ground state.", "The magnetic order is undecided, since the lowest states are too close to rank with confidence. Its opposed Mn moments are equal, as in an antiferromagnet, and it counts as ferrimagnetic only because no symmetry relates their sites."], "on_the_method": {"known_error": "We have no test on such salts of divalent manganese, and in our tests on ten ionic halides without moments, to which it gave 4 to 6 eV, HSE06 was 1.1 to 2.6 eV narrower than the measured band gap."}}, "run_times": {"this_property": ["HSE06 single point with band energies (66 atoms, 9 k-points, bands at 4 k-points, spin-polarised): 1.8 min on 32 vCPUs (AMD EPYC)."]}}